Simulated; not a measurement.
{"formula": "ZnInAsSe", "space_group": "R3m", "property": "piezoelectric response", "method": {"name": "r²SCAN+rVV10, from the Berry phases and stresses of strained cells, the Born charges and the vibrations at Γ, at 0 K, with the response to a field in r²SCAN", "program": "dft", "known_error": "In our tests of r²SCAN on three crystals like wurtzite, d₃₃ was 2 to 20% from the measured one, and a soft crystal's coefficients, or those whose electrons' and atoms' parts largely cancel, can be much further off."}, "notes": ["The coefficients are the independent ones of one domain, in Voigt's notation, with x along a and y in the plane of a and b. e is for a held strain, and d for a free crystal."], "caution": "Some of these results are doubtful; see the notes after them.", "structure": {"cell": {"a": 4.174, "c": 20.265}, "sites": [["Zn", "3a", 0, 0, 0], ["In", "3a", 0, 0, 0.4972], ["As", "3a", 0, 0, 0.1194], ["Se", "3a", 0, 0, 0.6281]], "relaxed_in": "r²SCAN+rVV10", "starting_structure": "a calculated one from the Alexandria database"}, "values": {"largest_longitudinal_e_C_per_m2": 0.07, "largest_longitudinal_d_pC_per_N": 0.8, "largest_shear_d_pC_per_N": 1.5, "size_of_hydrostatic_d_pC_per_N": 0.7, "largest_longitudinal_g_mV_m_per_N": 7.3, "largest_thickness_coupling_k2_percent": 0.0, "largest_shear_thickness_coupling_k2_percent": 0.1, "largest_clamped_film_e31f_C_per_m2": 0.07, "largest_harvesting_figure_GPa": 0.0, "e_C_per_m2": {"e15": 0.02, "e22": 0.05, "e31": 0.07, "e33": 0.0}, "d_pC_per_N": {"d15": 0.1, "d22": 0.7, "d31": 0.5, "d33": -0.4}, "elastic_constants_GPa": {"C11": 105, "C12": 42.5, "C13": 36.6, "C33": 113, "C44": 23.7, "C14": -9.4}}, "ground_state": {"method": "r²SCAN+rVV10", "program": "dft", "energy_above_hull_meV_per_atom": 49, "magnetic_order": "none"}, "notes_on_the_results": {"notes": ["The longitudinal e is largest in size along (x, y, z) = (0.00, 0.92, 0.39), at +0.07 C/m². Of that, +0.88 comes from the electrons with the atoms held, and −0.81 from the atoms' shifts, to which the vibration at 237 cm⁻¹ (62% As and 37% In, by kinetic energy) gives −0.43.", "A plate's most nearly longitudinal thickness vibration has a coupling k² of under 0.1%, however the plate is cut. A shear thickness vibration's k² is up to 0.1%, with the normal along a. Its motion is along (x, y, z) = (0.00, 0.83, −0.56), with an e of 0.05 C/m² in size and a stiffness at zero field of 37.5 GPa. The static permittivity along that normal is 12.7.", "In a film that its substrate holds in the plane, the transverse coefficient e₃₁,f, which is the charge on its faces for a stretch in the plane, is up to 0.07 C/m² in size, with the film's normal along (x, y, z) = (0.00, −0.81, 0.58). With that normal, e₃₁,f is +0.07 C/m² for a stretch along (x, y, z) = (1.00, 0.00, 0.00), against −0.02 for one across that. Of the +0.07, +0.76 comes from the electrons with the atoms held, and −0.69 from the atoms' shifts. The harvesting figure e₃₁,f²/ε is under 0.1 GPa.", "In size, the largest longitudinal d is 0.8 pC/N, along (x, y, z) = (0.00, 0.98, 0.21). The largest voltage coefficient g of a plate with electrodes on its faces, which is d over the free crystal's permittivity, both along its normal, is 7.3 mV m/N, along (x, y, z) = (0.00, 0.98, 0.22). The largest shear coefficient of any cut is 1.5 pC/N in size, with the field along a, and the shear in a plane that contains the field. The hydrostatic coefficient, which is the polarisation that an equal pressure on all sides gives, is 0.7 pC/N in size. For a field along the polar axis, in whichever sense gives the larger result, the least of the three principal strain coefficients is −0.4 pC/N. That is no further from zero than its error of 0.8 pC/N, so its sign isn't settled.", "No total e here reaches 0.1 C/m², and two programs' values can differ by 0.02 C/m², so e and the figures that follow from it are rough.", "The remaining notes are on the crystal's structure and ground state.", "At its size, the gap in r²SCAN+rVV10 is typically 20 to 40% too narrow, by our tests, and can be under half the real one."]}, "run_times": {"this_property": ["r²SCAN+rVV10 finite-difference Γ-point phonons with their ground state (4 atoms, 392 k-points): 31 s on 16 vCPUs (AMD EPYC).", "r²SCAN DFPT permittivity and Born charges with their ground state (4 atoms, 392 k-points, further k-points of its own for the field's response): 55 s on 16 vCPUs (AMD EPYC).", "r²SCAN+rVV10 single point with Berry-phase polarisation (4 atoms, 11×11×11 k-mesh): 72 s on 4 vCPUs (AMD EPYC).", "r²SCAN+rVV10 single point with Berry-phase polarisation, 4 runs (4 atoms, 11×11×11 k-mesh): 29 to 47 s each on 16 vCPUs (AMD EPYC), summing to 2.5 min.", "Together these used 69 vCPU-minutes."]}}